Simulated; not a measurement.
{"material": "amorphous BNbO₄ on Ge", "family": "amorphous insulators on silicon, germanium and other cubic channels", "design": {"channel": "Ge", "host": "B", "guest": "Nb", "share": 0.5, "nitrogen": 0}, "what": "one periodic stack of amorphous BNbO₄ and Ge(001), with two interfaces", "formula": "Nb23B23Ge88O108", "method": "A stack is periodic, with two abrupt interfaces on Ge(001), and has no native oxide, interlayer, hydrogen or fixed charge. The insulator has just enough extra anions to take the electrons of the faces' cut bonds. The insulator was melted and quenched between the faces by the learned potential PET-MAD, with every mass set to 25 u, under restraints that keep the channel whole, its back bonds free of anions, the anions apart and the film unpolarised. Then r²SCAN relaxed it for up to about eight steps at one k-point, with the channel's inner planes held, and lined up the two sides by the potentials at their atoms. The insulator's edges are medians over 6 cells of the glass alone, which PET-MAD quenched and r²SCAN relaxed. They are from PBE0 with 1/ε∞ of exact exchange, in one snapshot of PET-MAD's zero-point and 300 K vibrations. The channel's edges are HSE06's at r²SCAN's lattice, with the valence edge raised as spin–orbit coupling raises r²SCAN's. The code is our DFT code, but for the channel's lattice and spin–orbit shift and the glass's ε∞, which are VASP's.", "check_against_measurements": {"summary": "This method failed its check, against internal photoemission from one group on 12 channels and photoemission from seven groups on silicon. Between channels, a change in the insulator's conduction edge over the channel's valence edge was 0.68 eV off (root mean square), where 0.5 was allowed and predicting no change gives 0.70. A change of insulator was 0.69 eV off for electrons, against 0.64, and 0.87 for holes, against 0.92. Without silica, both were about twice as far off as predicting no change. Against internal photoemission, the conduction edges of insulators other than silica lay 0.5 eV too low on silicon, on average, and 0.5 eV too high on germanium. Barriers for holes were 0.7 eV too high on average, and Al₂O₃'s and HfO₂'s on silicon 0.9 to 2.3 eV too high. Nine of the alloy channels weren't compared, SiGe among them. The channel's gap, which the barrier for electrons subtracts, is unchecked, as are the density, the permittivity and the bonds.", "properties": {}}, "caveats": ["The potential feels no long-range field, and it sets where the ions near the interface end up, and so the interface's dipole. Melting eight pairs again in r²SCAN moved their mean barriers by up to 0.7 eV, and the standard errors leave that out.", "A stack has a gap if r²SCAN gives it over 0.3 eV at its one k-point. The others are averaged in, and the mean is unsound if they are the majority.", "By our own rule, a cell is partly crystallised if its cations' strongest Bragg peak is over half a perfect crystal's. Glassy ones have 0.15 to 0.4 of it, and some lie between.", "The hybrid's gaps of these glasses can miss those of real films by about 2 eV either way. Silica's is 9.9 eV against a measured 8.9 (Afanas'ev and Stesmans, 2000)."], "this_stack": {"electron_barrier_ev": 1.4, "hole_barrier_ev": 3.995, "r2scan_gap_at_one_k_point_ev": 0.772}, "mean_of_all_stacks": {"electron_barrier_ev": 1.481, "hole_barrier_ev": 3.916, "percent_with_a_gap": 90.0}, "partly_crystallised": false, "strongest_bragg_peak_of_the_cations": 0.247, "mean_atom_of_the_channel_faces": {"bonds_to_insulator_anions": 2.0, "bonds_to_insulator_cations": 0.0, "bonds_along_the_face": 0.0, "share_with_under_four_bonds": 0.0}, "largest_force_left_ev_angstrom": 0.578, "quench_ps": 14.4, "structure_from_learned_potential": {"lattice_angstrom": [[11.361, 0.0, 0.0], [0.0, 11.361, 0.0], [0.0, 0.0, 36.331]], "sites_fractional": [["Ge", 0.9947, 0.9711, 0.3918], ["Ge", 0.2649, 0.269, 0.3815], ["Ge", 0.0455, 0.5018, 0.3831], ["Ge", 0.2135, 0.7404, 0.3872], ["Ge", 0.519, 0.9841, 0.3862], ["Ge", 0.7759, 0.3067, 0.4086], ["Ge", 0.4672, 0.4826, 0.3914], ["Ge", 0.7757, 0.7723, 0.3881], ["Ge", 0.1416, 0.3768, 0.3395], ["Ge", 0.3798, 0.1137, 0.3526], ["Ge", 0.1135, 0.8723, 0.3453], ["Ge", 0.3769, 0.64, 0.3541], ["Ge", 0.6305, 0.3767, 0.3579], ["Ge", 0.8816, 0.1414, 0.3625], ["Ge", 0.6423, 0.8737, 0.3459], ["Ge", 0.8798, 0.615, 0.3544], ["Ge", 0.9974, 0.2467, 0.3135], ["Ge", 0.2497, 0.9998, 0.3124], ["Ge", 0.9911, 0.7405, 0.3111], ["Ge", 0.2654, 0.5156, 0.3098], ["Ge", 0.5037, 0.249, 0.3153], ["Ge", 0.7632, 0.016, 0.3144], ["Ge", 0.5048, 0.752, 0.3125], ["Ge", 0.7479, 0.4991, 0.315], ["Ge", 0.125, 0.125, 0.2736], ["Ge", 0.375, 0.375, 0.2736], ["Ge", 0.125, 0.625, 0.2736], ["Ge", 0.375, 0.875, 0.2736], ["Ge", 0.625, 0.125, 0.2736], ["Ge", 0.875, 0.375, 0.2736], ["Ge", 0.625, 0.625, 0.2736], ["Ge", 0.875, 0.875, 0.2736], ["Ge", 0.0, 0.0, 0.2345], ["Ge", 0.25, 0.25, 0.2345], ["Ge", 0.0, 0.5, 0.2345], ["Ge", 0.25, 0.75, 0.2345], ["Ge", 0.5, 0.0, 0.2345], ["Ge", 0.75, 0.25, 0.2345], ["Ge", 0.5, 0.5, 0.2345], ["Ge", 0.75, 0.75, 0.2345], ["Ge", 0.125, 0.375, 0.1954], ["Ge", 0.375, 0.125, 0.1954], ["Ge", 0.125, 0.875, 0.1954], ["Ge", 0.375, 0.625, 0.1954], ["Ge", 0.625, 0.375, 0.1954], ["Ge", 0.875, 0.125, 0.1954], ["Ge", 0.625, 0.875, 0.1954], ["Ge", 0.875, 0.625, 0.1954], ["Ge", 0.0, 0.25, 0.1564], ["Ge", 0.25, 0.0, 0.1564], ["Ge", 0.0, 0.75, 0.1564], ["Ge", 0.25, 0.5, 0.1564], ["Ge", 0.5, 0.25, 0.1564], ["Ge", 0.75, 0.0, 0.1564], ["Ge", 0.5, 0.75, 0.1564], ["Ge", 0.75, 0.5, 0.1564], ["Ge", 0.125, 0.125, 0.1173], ["Ge", 0.375, 0.375, 0.1173], ["Ge", 0.125, 0.625, 0.1173], ["Ge", 0.375, 0.875, 0.1173], ["Ge", 0.625, 0.125, 0.1173], ["Ge", 0.875, 0.375, 0.1173], ["Ge", 0.625, 0.625, 0.1173], ["Ge", 0.875, 0.875, 0.1173], ["Ge", 0.9989, 0.0009, 0.0779], ["Ge", 0.2495, 0.252, 0.0777], ["Ge", 0.9997, 0.503, 0.0754], ["Ge", 0.2455, 0.7523, 0.0762], ["Ge", 0.4983, 0.0026, 0.0766], ["Ge", 0.7495, 0.2512, 0.0774], ["Ge", 0.4965, 0.5037, 0.0801], ["Ge", 0.7482, 0.7537, 0.0776], ["Ge", 0.1289, 0.3762, 0.0369], ["Ge", 0.3777, 0.1324, 0.0377], ["Ge", 0.1252, 0.8841, 0.0363], ["Ge", 0.3733, 0.6225, 0.04], ["Ge", 0.6211, 0.3824, 0.0422], ["Ge", 0.8689, 0.1203, 0.0387], ["Ge", 0.6255, 0.8809, 0.0378], ["Ge", 0.8739, 0.6355, 0.0369], ["Ge", 0.0197, 0.2231, 0.0035], ["Ge", 0.2374, 0.0278, 0.9979], ["Ge", 0.9686, 0.7923, 0.9985], ["Ge", 0.2823, 0.4748, 0.9986], ["Ge", 0.4935, 0.2745, 0.001], ["Ge", 0.7552, 0.9929, 0.9951], ["Ge", 0.5138, 0.7334, 0.0033], ["Ge", 0.7193, 0.5276, 0.0035], ["Nb", 0.6921, 0.0793, 0.5783], ["O", 0.3821, 0.3192, 0.5609], ["O", 0.783, 0.0506, 0.7565], ["O", 0.2561, 0.1983, 0.6086], ["O", 0.8505, 0.3319, 0.8963], ["B", 0.6495, 0.567, 0.85], ["O", 0.0364, 0.7409, 0.9573], ["O", 0.1869, 0.882, 0.719], ["B", 0.9239, 0.5906, 0.7148], ["Nb", 0.3031, 0.6683, 0.8636], ["O", 0.4053, 0.0477, 0.5709], ["Nb", 0.8767, 0.8964, 0.8553], ["O", 0.5917, 0.0705, 0.8059], ["B", 0.0655, 0.0522, 0.7915], ["Nb", 0.1485, 0.2748, 0.8317], ["O", 0.0069, 0.5108, 0.7017], ["O", 0.6104, 0.6292, 0.4973], ["O", 0.6261, 0.087, 0.4039], ["B", 0.5974, 0.1249, 0.9459], ["O", 0.6152, 0.6974, 0.6941], ["O", 0.8315, 0.1185, 0.6052], ["O", 0.0132, 0.2798, 0.6464], ["O", 0.1666, 0.1171, 0.6971], ["O", 0.7379, 0.8459, 0.7465], ["O", 0.1686, 0.2328, 0.4179], ["B", 0.1713, 0.1771, 0.5828], ["Nb", 0.4492, 0.3955, 0.8211], ["O", 0.0214, 0.3596, 0.8471], ["O", 0.4648, 0.0683, 0.4984], ["Nb", 0.6013, 0.0224, 0.6667], ["O", 0.2754, 0.3553, 0.8122], ["O", 0.3929, 0.7964, 0.4974], ["O", 0.615, 0.674, 0.8624], ["O", 0.9811, 0.5179, 0.906], ["O", 0.5936, 0.2056, 0.5796], ["O", 0.176, 0.3238, 0.7013], ["O", 0.0097, 0.863, 0.8748], ["O", 0.7896, 0.827, 0.5121], ["B", 0.9312, 0.5562, 0.7857], ["O", 0.0777, 0.1764, 0.7991], ["B", 0.2949, 0.0412, 0.7939], ["O", 0.1781, 0.9943, 0.7971], ["O", 0.5953, 0.7728, 0.9192], ["O", 0.9671, 0.9958, 0.8108], ["O", 0.6883, 0.1431, 0.6827], ["O", 0.0239, 0.0319, 0.7532], ["O", 0.2327, 0.5434, 0.9576], ["Nb", 0.6275, 0.9825, 0.7609], ["Nb", 0.8997, 0.4095, 0.9398], ["Nb", 0.7446, 0.7722, 0.6979], ["O", 0.4967, 0.2729, 0.8468], ["O", 0.0148, 0.6082, 0.8082], ["O", 0.2183, 0.1761, 0.8681], ["B", 0.4816, 0.7451, 0.9282], ["O", 0.3884, 0.3742, 0.9809], ["Nb", 0.4363, 0.9178, 0.4735], ["O", 0.6196, 0.163, 0.9061], ["B", 0.5978, 0.1654, 0.4311], ["B", 0.4274, 0.5046, 0.4684], ["O", 0.7974, 0.0521, 0.8634], ["O", 0.6834, 0.2764, 0.7489], ["Nb", 0.0645, 0.9802, 0.7013], ["O", 0.8755, 0.4594, 0.7984], ["O", 0.1345, 0.6144, 0.4019], ["O", 0.2254, 0.8168, 0.4285], ["O", 0.501, 0.3548, 0.7724], ["Nb", 0.4813, 0.9252, 0.8283], ["O", 0.9193, 0.1092, 0.688], ["O", 0.3561, 0.5273, 0.8479], ["O", 0.8822, 0.8718, 0.4069], ["O", 0.4855, 0.0624, 0.95], ["O", 0.6144, 0.6273, 0.9859], ["Nb", 0.0887, 0.5995, 0.9371], ["O", 0.1333, 0.4328, 0.5254], ["O", 0.9386, 0.8721, 0.7157], ["Nb", 0.7208, 0.7103, 0.4779], ["B", 0.3816, 0.0397, 0.9342], ["O", 0.6915, 0.7238, 0.425], ["O", 0.7663, 0.8033, 0.8833], ["O", 0.9472, 0.4287, 0.4908], ["O", 0.7613, 0.4668, 0.9603], ["O", 0.6266, 0.9801, 0.6105], ["O", 0.9505, 0.2708, 0.9626], ["O", 0.7554, 0.5193, 0.8602], ["Nb", 0.4205, 0.1715, 0.5964], ["O", 0.1224, 0.1242, 0.9841], ["O", 0.6215, 0.8873, 0.4829], ["O", 0.577, 0.8553, 0.7918], ["O", 0.3105, 0.1421, 0.7716], ["O", 0.4751, 0.1092, 0.6443], ["O", 0.8465, 0.8173, 0.8086], ["O", 0.6816, 0.2427, 0.4426], ["O", 0.3564, 0.3785, 0.4017], ["Nb", 0.8433, 0.3842, 0.846], ["Nb", 0.2398, 0.8231, 0.7664], ["O", 0.1182, 0.3178, 0.4745], ["Nb", 0.901, 0.9058, 0.7672], ["O", 0.5946, 0.2316, 0.9677], ["O", 0.8653, 0.8915, 0.9793], ["O", 0.5766, 0.5032, 0.8278], ["B", 0.1101, 0.3185, 0.4369], ["O", 0.1927, 0.7211, 0.8169], ["O", 0.5501, 0.9649, 0.714], ["O", 0.0685, 0.1253, 0.5929], ["O", 0.9574, 0.2746, 0.7384], ["O", 0.185, 0.2082, 0.5467], ["Nb", 0.8092, 0.215, 0.7187], ["O", 0.2807, 0.9888, 0.4588], ["O", 0.3477, 0.239, 0.4866], ["O", 0.3649, 0.054, 0.8966], ["O", 0.4395, 0.7725, 0.9625], ["O", 0.0412, 0.4041, 0.4212], ["B", 0.7051, 0.9116, 0.5091], ["O", 0.0063, 0.5006, 0.9728], ["O", 0.3642, 0.4733, 0.4945], ["O", 0.7261, 0.9025, 0.6659], ["O", 0.8645, 0.6537, 0.6896], ["O", 0.7423, 0.2652, 0.8335], ["O", 0.0574, 0.7887, 0.7751], ["Nb", 0.2761, 0.3285, 0.5238], ["O", 0.4841, 0.1755, 0.4429], ["B", 0.0608, 0.3996, 0.4978], ["O", 0.0401, 0.9752, 0.6492], ["O", 0.4042, 0.6945, 0.9042], ["O", 0.8291, 0.3348, 0.6865], ["O", 0.697, 0.0489, 0.9548], ["B", 0.5674, 0.2682, 0.7568], ["O", 0.3665, 0.9423, 0.7798], ["Nb", 0.6563, 0.1291, 0.859], ["O", 0.5104, 0.1639, 0.747], ["B", 0.6614, 0.7498, 0.8886], ["B", 0.308, 0.0958, 0.8673], ["B", 0.0823, 0.7045, 0.802], ["O", 0.573, 0.9719, 0.8669], ["O", 0.9047, 0.6032, 0.7516], ["O", 0.7073, 0.0113, 0.5311], ["B", 0.229, 0.2162, 0.7034], ["O", 0.486, 0.5311, 0.4391], ["O", 0.1684, 0.6501, 0.8916], ["O", 0.0937, 0.9861, 0.429], ["Nb", 0.9687, 0.1222, 0.6344], ["B", 0.4326, 0.1606, 0.4774], ["O", 0.4697, 0.8905, 0.4209], ["O", 0.8473, 0.5983, 0.4715], ["B", 0.3861, 0.1699, 0.7442], ["O", 0.3203, 0.7046, 0.7528], ["O", 0.2881, 0.9934, 0.9533], ["O", 0.3494, 0.0555, 0.8329], ["O", 0.3855, 0.8047, 0.8427], ["Nb", 0.0115, 0.3494, 0.695], ["B", 0.1988, 0.9322, 0.4391], ["O", 0.817, 0.4293, 0.4362], ["O", 0.3469, 0.2124, 0.7118], ["B", 0.8723, 0.4821, 0.4662]]}, "structure_after_r2scan": {"lattice_angstrom": [[11.361, 0.0, 0.0], [0.0, 11.361, 0.0], [0.0, 0.0, 36.331]], "sites_fractional": [["Ge", 0.989, 0.9662, 0.3913], ["Ge", 0.2621, 0.2609, 0.3809], ["Ge", 0.0494, 0.5017, 0.3834], ["Ge", 0.2142, 0.7404, 0.3853], ["Ge", 0.5135, 0.9775, 0.3858], ["Ge", 0.7669, 0.2904, 0.407], ["Ge", 0.4611, 0.4734, 0.3924], ["Ge", 0.7753, 0.7665, 0.3885], ["Ge", 0.1411, 0.3738, 0.3398], ["Ge", 0.3767, 0.1075, 0.3525], ["Ge", 0.1104, 0.8711, 0.3448], ["Ge", 0.3762, 0.6337, 0.3551], ["Ge", 0.6256, 0.3755, 0.3581], ["Ge", 0.8811, 0.1382, 0.3635], ["Ge", 0.6407, 0.8688, 0.3466], ["Ge", 0.879, 0.6094, 0.3553], ["Ge", 0.9956, 0.2452, 0.3132], ["Ge", 0.247, 0.9977, 0.3116], ["Ge", 0.9886, 0.7376, 0.311], ["Ge", 0.2637, 0.514, 0.3098], ["Ge", 0.5016, 0.2461, 0.3153], ["Ge", 0.7611, 0.0137, 0.3146], ["Ge", 0.5018, 0.7483, 0.3124], ["Ge", 0.746, 0.4967, 0.3146], ["Ge", 0.125, 0.125, 0.2736], ["Ge", 0.375, 0.375, 0.2736], ["Ge", 0.125, 0.625, 0.2736], ["Ge", 0.375, 0.875, 0.2736], ["Ge", 0.625, 0.125, 0.2736], ["Ge", 0.875, 0.375, 0.2736], ["Ge", 0.625, 0.625, 0.2736], ["Ge", 0.875, 0.875, 0.2736], ["Ge", 0.0, 0.0, 0.2345], ["Ge", 0.25, 0.25, 0.2345], ["Ge", 0.0, 0.5, 0.2345], ["Ge", 0.25, 0.75, 0.2345], ["Ge", 0.5, 0.0, 0.2345], ["Ge", 0.75, 0.25, 0.2345], ["Ge", 0.5, 0.5, 0.2345], ["Ge", 0.75, 0.75, 0.2345], ["Ge", 0.125, 0.375, 0.1954], ["Ge", 0.375, 0.125, 0.1954], ["Ge", 0.125, 0.875, 0.1954], ["Ge", 0.375, 0.625, 0.1954], ["Ge", 0.625, 0.375, 0.1954], ["Ge", 0.875, 0.125, 0.1954], ["Ge", 0.625, 0.875, 0.1954], ["Ge", 0.875, 0.625, 0.1954], ["Ge", 0.0, 0.25, 0.1564], ["Ge", 0.25, 0.0, 0.1564], ["Ge", 0.0, 0.75, 0.1564], ["Ge", 0.25, 0.5, 0.1564], ["Ge", 0.5, 0.25, 0.1564], ["Ge", 0.75, 0.0, 0.1564], ["Ge", 0.5, 0.75, 0.1564], ["Ge", 0.75, 0.5, 0.1564], ["Ge", 0.125, 0.125, 0.1173], ["Ge", 0.375, 0.375, 0.1173], ["Ge", 0.125, 0.625, 0.1173], ["Ge", 0.375, 0.875, 0.1173], ["Ge", 0.625, 0.125, 0.1173], ["Ge", 0.875, 0.375, 0.1173], ["Ge", 0.625, 0.625, 0.1173], ["Ge", 0.875, 0.875, 0.1173], ["Ge", 0.9983, 0.001, 0.0781], ["Ge", 0.2494, 0.2512, 0.078], ["Ge", 0.9997, 0.5029, 0.0764], ["Ge", 0.2451, 0.7517, 0.0771], ["Ge", 0.4984, 0.0016, 0.0774], ["Ge", 0.7496, 0.2508, 0.0783], ["Ge", 0.4969, 0.5029, 0.0805], ["Ge", 0.7476, 0.753, 0.0778], ["Ge", 0.1265, 0.3763, 0.0376], ["Ge", 0.3766, 0.1291, 0.0383], ["Ge", 0.1238, 0.8813, 0.0368], ["Ge", 0.3719, 0.6215, 0.0406], ["Ge", 0.6204, 0.3793, 0.0426], ["Ge", 0.8666, 0.1203, 0.0388], ["Ge", 0.6224, 0.8788, 0.0379], ["Ge", 0.874, 0.6321, 0.0372], ["Ge", 0.0183, 0.2237, 0.0049], ["Ge", 0.2347, 0.0255, 0.9992], ["Ge", 0.9666, 0.7901, 0.0002], ["Ge", 0.2809, 0.4724, 0.0005], ["Ge", 0.4906, 0.2719, 0.0024], ["Ge", 0.7529, 0.99, 0.9966], ["Ge", 0.5116, 0.7301, 0.0037], ["Ge", 0.7185, 0.5253, 0.005], ["Nb", 0.6806, 0.0508, 0.5779], ["O", 0.3894, 0.3215, 0.5628], ["O", 0.769, 0.0335, 0.7556], ["O", 0.25, 0.2132, 0.6109], ["O", 0.8425, 0.3284, 0.8964], ["B", 0.6386, 0.5567, 0.8495], ["O", 0.0336, 0.7364, 0.9589], ["O", 0.1742, 0.8706, 0.7181], ["B", 0.8951, 0.5746, 0.7155], ["Nb", 0.2944, 0.6548, 0.8643], ["O", 0.3753, 0.0514, 0.5718], ["Nb", 0.8638, 0.8915, 0.8537], ["O", 0.5767, 0.0596, 0.8043], ["B", 0.0504, 0.0405, 0.7896], ["Nb", 0.1347, 0.2656, 0.8289], ["O", 0.9788, 0.4974, 0.7018], ["O", 0.5594, 0.5874, 0.4932], ["O", 0.6194, 0.081, 0.4037], ["B", 0.5907, 0.1189, 0.9472], ["O", 0.5717, 0.6699, 0.7048], ["O", 0.825, 0.0883, 0.603], ["O", 0.9903, 0.2677, 0.6447], ["O", 0.1517, 0.0998, 0.6936], ["O", 0.7242, 0.8299, 0.7474], ["O", 0.1636, 0.2272, 0.4171], ["B", 0.1683, 0.1937, 0.5835], ["Nb", 0.4384, 0.3825, 0.8207], ["O", 0.0097, 0.3507, 0.846], ["O", 0.4539, 0.0367, 0.5025], ["Nb", 0.5762, 0.0004, 0.6664], ["O", 0.2652, 0.3437, 0.8107], ["O", 0.3707, 0.7734, 0.4931], ["O", 0.6032, 0.6651, 0.8606], ["O", 0.9804, 0.5093, 0.907], ["O", 0.5872, 0.1797, 0.5792], ["O", 0.148, 0.3065, 0.7001], ["O", 0.9936, 0.8627, 0.8755], ["O", 0.7561, 0.774, 0.5153], ["B", 0.9178, 0.5478, 0.786], ["O", 0.0617, 0.1649, 0.7972], ["B", 0.2788, 0.0294, 0.794], ["O", 0.1622, 0.9826, 0.7968], ["O", 0.5863, 0.7615, 0.9181], ["O", 0.9509, 0.9848, 0.8091], ["O", 0.6772, 0.1105, 0.6818], ["O", 0.0102, 0.0165, 0.7513], ["O", 0.2269, 0.5392, 0.9595], ["Nb", 0.6117, 0.9676, 0.761], ["Nb", 0.8956, 0.4051, 0.9404], ["Nb", 0.7017, 0.7434, 0.7015], ["O", 0.4843, 0.2593, 0.847], ["O", 0.0034, 0.5971, 0.8082], ["O", 0.2001, 0.1692, 0.8663], ["B", 0.4741, 0.7302, 0.928], ["O", 0.3849, 0.3709, 0.9825], ["Nb", 0.4173, 0.8988, 0.4717], ["O", 0.6146, 0.1564, 0.9068], ["B", 0.5916, 0.1529, 0.4326], ["B", 0.4716, 0.5187, 0.475], ["O", 0.7789, 0.043, 0.8614], ["O", 0.6676, 0.2553, 0.7465], ["Nb", 0.0485, 0.9628, 0.6988], ["O", 0.8614, 0.4514, 0.7984], ["O", 0.129, 0.6212, 0.4014], ["O", 0.2255, 0.8195, 0.4265], ["O", 0.4919, 0.3419, 0.7725], ["Nb", 0.4649, 0.9155, 0.8287], ["O", 0.9093, 0.0912, 0.6855], ["O", 0.3444, 0.5125, 0.8482], ["O", 0.8772, 0.8684, 0.4077], ["O", 0.4779, 0.0587, 0.9502], ["O", 0.6152, 0.6258, 0.9873], ["Nb", 0.0836, 0.594, 0.9392], ["O", 0.1515, 0.4459, 0.5217], ["O", 0.9273, 0.8524, 0.7143], ["Nb", 0.6891, 0.6735, 0.4774], ["B", 0.3728, 0.0393, 0.9346], ["O", 0.6962, 0.7113, 0.4274], ["O", 0.7523, 0.7981, 0.8808], ["O", 0.9588, 0.4297, 0.4917], ["O", 0.7588, 0.4618, 0.9618], ["O", 0.6085, 0.9605, 0.6111], ["O", 0.9509, 0.2688, 0.963], ["O", 0.7457, 0.5133, 0.8605], ["Nb", 0.4094, 0.1721, 0.5967], ["O", 0.1239, 0.1272, 0.9864], ["O", 0.5994, 0.8507, 0.4843], ["O", 0.5619, 0.8426, 0.7929], ["O", 0.2937, 0.1302, 0.7719], ["O", 0.461, 0.0969, 0.6447], ["O", 0.8364, 0.8033, 0.8077], ["O", 0.6726, 0.2355, 0.4426], ["O", 0.3553, 0.3646, 0.4028], ["Nb", 0.8312, 0.3758, 0.8463], ["Nb", 0.2271, 0.8124, 0.7652], ["O", 0.1282, 0.3155, 0.4745], ["Nb", 0.8898, 0.8881, 0.7659], ["O", 0.5894, 0.2262, 0.9686], ["O", 0.8627, 0.8884, 0.9812], ["O", 0.5667, 0.4883, 0.8283], ["B", 0.1169, 0.318, 0.437], ["O", 0.1833, 0.7083, 0.8162], ["O", 0.5286, 0.9481, 0.7157], ["O", 0.0699, 0.1271, 0.5928], ["O", 0.938, 0.2567, 0.7366], ["O", 0.1804, 0.2357, 0.5492], ["Nb", 0.794, 0.1906, 0.7173], ["O", 0.2695, 0.9862, 0.4599], ["O", 0.3546, 0.2202, 0.4931], ["O", 0.3519, 0.0619, 0.8975], ["O", 0.4338, 0.759, 0.9623], ["O", 0.0575, 0.413, 0.4234], ["B", 0.6807, 0.869, 0.5114], ["O", 0.9982, 0.4992, 0.9744], ["O", 0.3928, 0.4613, 0.4955], ["O", 0.681, 0.8614, 0.666], ["O", 0.8211, 0.6265, 0.6916], ["O", 0.7282, 0.2586, 0.8341], ["O", 0.0467, 0.7759, 0.7748], ["Nb", 0.2944, 0.3406, 0.5227], ["O", 0.4837, 0.1461, 0.4483], ["B", 0.0754, 0.4031, 0.4964], ["O", 0.0315, 0.9584, 0.6466], ["O", 0.3979, 0.6737, 0.9047], ["O", 0.8076, 0.3108, 0.6846], ["O", 0.6891, 0.0419, 0.9564], ["B", 0.5517, 0.2535, 0.7552], ["O", 0.352, 0.9306, 0.7808], ["Nb", 0.6392, 0.1241, 0.8592], ["O", 0.4893, 0.1536, 0.7454], ["B", 0.6497, 0.7412, 0.8867], ["B", 0.2936, 0.0926, 0.8672], ["B", 0.0728, 0.692, 0.8017], ["O", 0.5521, 0.9698, 0.8673], ["O", 0.8899, 0.5973, 0.7524], ["O", 0.6907, 0.9682, 0.533], ["B", 0.2069, 0.2018, 0.7017], ["O", 0.4911, 0.5239, 0.4376], ["O", 0.1616, 0.6426, 0.8922], ["O", 0.0835, 0.9814, 0.4297], ["Nb", 0.963, 0.1065, 0.6312], ["B", 0.431, 0.1351, 0.4828], ["O", 0.4645, 0.8813, 0.4201], ["O", 0.8079, 0.5585, 0.4751], ["B", 0.3659, 0.1598, 0.7436], ["O", 0.3101, 0.6953, 0.7522], ["O", 0.2813, 0.9902, 0.954], ["O", 0.3333, 0.0456, 0.8335], ["O", 0.3705, 0.7985, 0.846], ["Nb", 0.9857, 0.3364, 0.6929], ["B", 0.1906, 0.9308, 0.4383], ["O", 0.8359, 0.3955, 0.4364], ["O", 0.3232, 0.2035, 0.7119], ["B", 0.8707, 0.4563, 0.4673]]}, "definitions": "The barrier for holes is the channel's valence edge less the insulator's, and that for electrons is the insulator's conduction edge less the channel's. By our own rule, the glass's valence edge passes over one filled level for every 20 anions, which in oxides usually puts it 0.2 to 0.7 eV under the highest, and with nitrogen can put it further. Its conduction edge passes over up to as many empty levels that are spread over fewer than ten atoms.", "run_times": ["r²SCAN and HSE06 on the channel's crystal in our DFT code (8 atoms): 44 s on 16 vCPUs (Intel Xeon).", "melt, quench and vibrations of the glass with PET-MAD, 6 runs (108 atoms): 1,906 to 2,306 s each on 4 vCPUs (AMD EPYC).", "r²SCAN relaxation of the glass in our DFT code, 6 runs (108 atoms): 277 to 721 s each on 16 vCPUs (AMD EPYC, Intel Xeon).", "levels of the glass in our DFT code, once with HSE06 and twice with dielectric-dependent PBE0, 6 runs (108 atoms): 418 to 646 s each on 16 vCPUs (AMD EPYC, Intel Xeon).", "melt and quench of the insulator on the channel with PET-MAD, 10 runs (242 atoms): 735 to 2,216 s each on 16 vCPUs (AMD EPYC, Intel Xeon).", "r²SCAN relaxation of the stack in our DFT code, 10 runs (242 atoms): 326 to 765 s each on 16 vCPUs (Intel Xeon)."]}